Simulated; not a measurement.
{"fragment": "IrO(hfac)", "formula": "IrC5HO3F6", "abbreviations": {"hfac": "hexafluoroacetylacetonate, C5HO2F6"}, "face": "Ir(100)", "about": "Part of a network of reactions for the thermal atomic layer deposition of Ir on itself. The slab was cut from the crystal at rev-vdW-DF2's lattice (a = 3.859 Å), and is 7.7 Å thick, with its lowest 60% of atoms held. In rev-vdW-DF2 its surface energy is 22% above that of the lowest face that was tried, (111). In rev-vdW-DF2's tests of this slab with Cl, CO and an adatom, a finer k-mesh than the energies' moved an energy of adsorption by up to 0.009 eV (0.5%), a wider cell (where the site was the same) by 0.02 eV (0.9%), and more held layers by 0.06 eV (3.3%), where the percentages are of those energies' mean size. This face is as it was cut. A real clean Ir(100) takes on a denser, nearly hexagonal top layer, which many adsorbates undo, and which wasn't calculated.", "method": "Plane-wave PAW DFT. rev-vdW-DF2 made the structures and vibrations, from starts that learned potentials proposed, and r²SCAN+rVV10, optB88-vdW and RPBE are single points on those structures. optB88-vdW is close kin to rev-vdW-DF2, so their agreement shows little, and RPBE has no dispersion, so it binds large fragments too weakly. A star marks what is adsorbed. Each fragment is alone in its cell on a clean face, where a film that grows is crowded and rough. Energies are electronic, with no zero-point energy unless they say so. The slab is Ir125, with its lowest 75 atoms held, in a cell of 1.86 nm² by 25 Å, with a dipole correction. Its k-mesh is 2×2 shifted for structures and 3×3 shifted for energies, which are extrapolated from a Gaussian smearing of 0.2 eV. Each energy had a search for lower electronic states. rev-vdW-DF2's also tested for a magnet, and the other methods have spin only where it found one. Free molecules and solids were relaxed in rev-vdW-DF2 too, in cells and meshes of their own, and each method has one cutoff for them and the slab. Atoms count as bonded within 1.22 times the sum of their covalent radii plus 0.1 Å, and hollows of different stacking aren't told apart. Wavenumbers are with the slab held still, so by the reduced mass the stretch of a bond to one of its atoms is too low, by up to about half where that atom is much the lighter.", "search": "The learned potential PET-MAD relaxed 112 starts, which were made by docking it at random sites. It then tried 96 changes to the lowest. Another learned potential relaxed 144 more starts. DFT relaxed 4 of the proposed structures.", "known_errors": ["Against 9 binding energies of H, O and small molecules on Ru, Rh and Ir, derived from measurements, the mean absolute error was 0.33 eV (29% of the mean size) in rev-vdW-DF2, 0.49 (43%) in r²SCAN+rVV10, 0.33 (29%) in optB88-vdW and 0.29 (25%) in RPBE. In rev-vdW-DF2, all of them were too strong. RPBE's error is mostly that of NH₃ and two alkanes, which it binds too weakly or not at all. In rev-vdW-DF2, 7 differences between them of over 0.2 eV (0.61 on average) were 25% off, and 100% had the right sign. So rev-vdW-DF2 missed our pass mark (0.2 eV and 25%, with differences under 50% off and 85% right in sign). Trends between faces are barely tested. No measured case had a halogen, a precursor or a large ligand, or was on Mo or a compound.", "In all 26 whole reactions that were checked against tabulated enthalpies (of metal halides, carbonyls and RuO₄), all four methods put the way from the gaseous precursor to the film too far uphill, by a mean 1.6 to 1.9 eV a molecule (47% to 57% of the mean size). Their spread doesn't show this error, and how it's shared among the steps is unknown.", "A random 75 early fragments were searched again, about three times as hard and from another seed. In rev-vdW-DF2 that found a state over 0.1 eV lower (3% of a mean formation energy) in 6 of them, by at most 0.8 eV. The larger ones among them had had about 50 to 65 starts on PET-MAD, where later ones have 112."], "first_starts_that_became_something_else_on_PET-MAD": {"IrO* + hfac*": 14, "IrO(CF2C(O)CHC(CF3)O)* + F*": 9, "IrO(CF3C(O)CC(CF3)O)* + H*": 9, "IrO(CF3C(O)CHC(CF)O)* + 2 F*": 4, "others": 5}, "formation_energy_eV": {"reaction": "Ir(solid) + 3 H2O(g) + 5 CH4(g) + 6 HF(g) → IrO(hfac)* + 15.5 H2(g)", "rev-vdW-DF2": 9.18, "r²SCAN+rVV10": 9.48, "optB88-vdW": 8.8, "RPBE": 12.92, "range": "4.12 eV, 41% of their mean size (0.68 eV without RPBE)", "signs": "agree"}, "in_rev-vdW-DF2": {"bonded": "Ir to 4 Ir; O to 1 Ir (×3); C to 1 Ir (×3)", "bonds_to_the_slab_Å": {"Ir1–Ir(s)": [2.54, 2.59, 2.71, 2.79], "O2–Ir(s)": [1.96], "O3–Ir(s)": [2.1], "C4–Ir(s)": [2.14], "C5–Ir(s)": [2.28], "C7–Ir(s)": [2.13], "O8–Ir(s)": [2.01]}, "own_bonds_Å": {"Ir1–O2": 1.86, "Ir1–O3": 2.12, "O3–C4": 1.4, "C4–C5": 1.47, "C5–C7": 1.49, "C7–O8": 1.36, "C7–C9": 1.54, "C9–F10": 1.35, "C9–F11": 1.35, "C9–F12": 1.36, "C4–C13": 1.53, "C13–F14": 1.35, "C13–F15": 1.36, "C13–F16": 1.35}, "bader_charge_e": -1.29, "bader_charges_e": {"Ir1": 0.57, "O2": -0.73, "O3": -0.94, "C4": 0.44, "C5": -0.11, "C7": 0.54, "O8": -0.93, "C9": 1.76, "F10": -0.63, "F11": -0.64, "F12": -0.61, "C13": 1.77, "F14": -0.64, "F15": -0.61, "F16": -0.63}, "work_function_eV": {"clean": 5.81, "with_it": 5.89}, "d_band_centre_of_the_bonded_atoms_when_clean_eV": -2.03, "largest_move_of_a_slab_atom_Å": 0.19, "wavenumbers_cm-1": "52 54 60 64 68 78 89 105 122 146 168 182 208 225 237 268 308 360 369 400 407 421 460 479 505 516 550 577 605 650 663 691 742 770 783 898 959 969 1064 1081 1090 1106 1141 1156 1185 1207 1345 3082", "poses_and_their_eV_above_it_on_the_structures_mesh": [["Ir to 4 Ir; O to 1 Ir (×3); C to 1 Ir (×3)", 0.0], ["Ir to 4 Ir; O to 2 Ir; C to 1 Ir (×3); O to 1 Ir", 0.22], ["Ir to 2 Ir; O to 2 Ir; C to 1 Ir (×3); O to 1 Ir", 0.3], ["Ir to 2 Ir; O to 2 Ir (×2); C to 1 Ir (×3)", 0.37]], "structure_Å": "Ir1 0.00 0.00 1.81; O2 1.12 -1.46 2.09; O3 -1.39 1.57 2.06; C4 -1.35 2.98 2.09; C5 -2.63 3.69 2.04; H6 -2.61 4.67 2.52; C7 -3.99 3.07 2.03; O8 -4.11 1.71 1.98; C9 -4.90 3.63 3.13; F10 -6.19 3.25 2.97; F11 -4.87 4.98 3.19; F12 -4.50 3.17 4.34; C13 -0.39 3.47 3.18; F14 0.87 3.01 3.01; F15 -0.81 3.01 4.39; F16 -0.34 4.81 3.24; Ir(s) -1.47 -1.59 0.04; Ir(s) -1.48 1.11 0.01; Ir(s) 1.36 -1.66 0.16; Ir(s) 1.35 1.21 0.04; Ir(s) -1.36 3.89 0.16; Ir(s) -4.20 3.90 0.08; Ir(s) -4.20 1.14 0.06"}, "run_times": ["a search for a fragment's poses with the learned potential PET-MAD (141 atoms): 1,285 s on 16 vCPUs (AMD EPYC).", "relaxations with a learned potential, and not DFT (141 atoms): 19 s on one shared H100.", "rev-vdW-DF2 relaxation of a slab, 5 runs (125 to 141 atoms): 186 to 908 s each on 16 vCPUs (AMD EPYC, Intel Xeon).", "a run of the DFT code that needed more memory, 2 runs (125 to 141 atoms): 366 to 450 s each on 16 vCPUs (AMD EPYC, Intel Xeon).", "rev-vdW-DF2 single point on a slab, with a search for lower electronic states, 2 runs (125 to 141 atoms): 413 to 863 s each on 32 vCPUs (AMD EPYC, Intel Xeon).", "r²SCAN+rVV10 single point on a slab, with a search for lower electronic states, 2 runs (125 to 141 atoms): 405 to 411 s each on 16 vCPUs (AMD EPYC).", "optB88-vdW single point on a slab, with a search for lower electronic states, 2 runs (125 to 141 atoms): 155 to 276 s each on 16 vCPUs (AMD EPYC).", "RPBE single point on a slab, with a search for lower electronic states, 2 runs (125 to 141 atoms): 181 to 231 s each on 16 vCPUs (AMD EPYC, Intel Xeon).", "rev-vdW-DF2 single point on a slab, with a search for lower electronic states (125 atoms): 291 s on 16 vCPUs (Intel Xeon).", "rev-vdW-DF2 force constants of an adsorbate by finite differences in the DFT code, 3 runs (141 atoms): 1,558 to 3,441 s each on 16 vCPUs (AMD EPYC, Intel Xeon)."]}